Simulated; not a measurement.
{"formula": "BaW2TeO9", "space_group": "P2_1", "property": "point defect", "of": {"defect": "K on Ba's site"}, "method": {"name": "r²SCAN supercell at one k-point, searched from several starting structures in PBEsol, relaxed in VASP, given its energies by single points in our DFT code, corrected for its size, and set against HSE06's band edges", "program": "VASP 6.6.1 for the supercells' structures, with our DFT code for their energies, our DFT code for the band edges and the permittivity, and pydefect 0.10.1 for the correction", "known_error": "Twenty-four acceptors' levels were 0.26 eV from measured ones on average, and mostly too deep, and localised holes were up to 0.8 eV too deep; formation energies were 0.5 eV off for Schottky and Frenkel pairs, nearly all in halides, and a like calculation of neutral oxygen vacancies was 0.8 eV off. All those tests but the oxygen vacancies' had VASP's energies for the supercells, and not our DFT code's. The cells weren't relaxed again in our DFT code, which would usually change the energies only slightly. A capture's relaxation and emission peak are more sensitive to that."}, "notes": ["Charges from +1 to −1 were calculated, in a supercell of 104 atoms whose images lie 11.6 Å apart. There, at one mean-value k-point, away from Γ, VASP relaxed nine defect structures with PBEsol, and then, with r²SCAN, the best at each charge that the defect held. A relaxation stops, often at its first step in the second functional, once it is predicted to gain under 4 meV more in the first or 8 meV in the second, and that gain is counted. One that runs out of steps may have up to 50 meV left. The size correction (after Kumagai and Oba) uses a static permittivity of 13 to 23 by axis.", "The remaining notes are on the crystal's structure and ground state.", "A real form can lie above another if it is made at high pressure or temperature. DFT can also misrank two forms, as r²SCAN puts rutile above anatase, and hcp Co above bcc.", "In a wide-gap oxide of Ti, V, Nb, Ta, Mo or W, the gap in r²SCAN is typically 0 to 15% below the measured edge of absorption, by our tests."], "caution": "Some of these results are doubtful; see the notes after them.", "structure": {"cell": {"a": 5.518, "b": 7.471, "c": 8.914, "beta": 90.38}, "sites": [["Ba", "2a", 0.2339, 0, 0.4372], ["W", "2a", 0.2797, 0.5201, 0.2638], ["W", "2a", 0.2777, 0.6985, 0.8243], ["Te", "2a", 0.1231, 0.2588, 0.9134], ["O", "2a", 0.0117, 0.144, 0.7037], ["O", "2a", 0.0399, 0.4813, 0.8289], ["O", "2a", 0.0494, 0.3413, 0.1254], ["O", "2a", 0.2074, 0.6779, 0.0564], ["O", "2a", 0.2123, 0.7195, 0.6314], ["O", "2a", 0.2692, 0.3719, 0.416], ["O", "2a", 0.4668, 0.9047, 0.8562], ["O", "2a", 0.4826, 0.0463, 0.1712], ["O", "2a", 0.478, 0.6844, 0.3334]], "relaxed_in": "r²SCAN", "starting_structure": "a measured one from the Crystallography Open Database"}, "values": {"host_band_gap_eV": 4.61, "stable_charges": [1, 0, -1], "transition_levels": [{"charges": "+1/0", "above_valence_band_eV": null, "below_conduction_band_eV": null}, {"charges": "0/-1", "above_valence_band_eV": 1.0, "below_conduction_band_eV": 3.61, "kind": "hole localised at the defect"}], "formation_energy_with_fermi_level_at_valence_band_top_eV": {"+1": null, "0": 1.93, "-1": 2.92}, "formation_energy_with_fermi_level_in_mid_gap_eV": 0.62, "growth_for_these_energies": {"favours_the_defect": "most", "chemical_potentials_from_elements_at_0_K_eV": {"K": -3.46, "Ba": -6.9}, "in_equilibrium_with": ["O₂ gas at 1000 K and 1 bar", "solid TeO₂ from the Materials Project", "solid WO₃ from the Materials Project", "solid BaWO₄ from the Materials Project", "solid K₂W₃O₉(TeO₃) from the Materials Project"]}, "unpaired_electrons": {"+1": null, "0": 1, "-1": 0}, "capture_of_a_carrier": {"charge_before": 0, "captures": "electron", "zero_phonon_line_eV": 3.61, "relaxation_energy_eV": 1.69, "mean_phonon_energy_meV": 54, "huang_rhys_factor": 31.0, "classical_barrier_to_nonradiative_capture_eV": 0.55, "emission_peak_if_radiative_eV": 1.93, "emission_width_at_300_K_eV": 0.81}}, "ground_state": {"method": "r²SCAN", "program": "our DFT code", "energy_above_hull_meV_per_atom": 8, "magnetic_order": "none"}, "notes_on_the_results": {"notes": ["Aligned by the mean electrostatic potential, HSE06's valence-band top lies 0.60 eV below r²SCAN's, and its conduction-band bottom 0.42 eV above r²SCAN's, whose gap is 3.59 eV with the supercell's settings. These values leave out spin–orbit coupling, which narrows the ground state's gap by 0.08 eV. Unless it is said below, a deep level stays put while those edges move, so its depth changes by that edge's shift.", "The formation energies and levels are from single points in our DFT code with r²SCAN, at the same k-point, on the structures that VASP relaxed: the perfect cell's and the defect's at charges of +1 and −1, and also as the trapped hole distorts it. The elements' energies are our DFT code's too, as the chemical potentials are. The structures, the spins, the orbitals that decide which states count and the relaxation that follows a capture are VASP's. So are r²SCAN's own gap and band edges above, and the energy by which the perfect crystal traps a carrier, which therefore compares only roughly with the energies here.", "The level (+1/0) isn't settled, since if the localised hole comes out too deep, it comes out too near the valence band. At the level (0/−1) the hole is localised on a pair of O that were 2.68 Å apart. Its energy is taken from the orbital that it empties, in the distorted cell with that orbital filled, since r²SCAN would spread it out, and moves with the valence-band top from r²SCAN to HSE06.", "At a charge of −1, it has 11 O at 2.77 to 3.31 Å, where Ba had 11 O at 2.72 to 3.23 Å. At a charge of +1, it has 11 O at 2.72 to 3.36 Å, where Ba had 11 O at 2.72 to 3.23 Å, and 2 O atoms have moved 0.8 to 0.9 Å off their sites, and two O have formed a bond of 1.46 Å. At a charge of 0 the defect has the localised hole. It is shared by two O, which close from 2.68 to 2.25 Å and hold 52% and 36% of its orbital.", "At a charge of 0 the defect can capture an electron from the conduction-band bottom, which frees 3.61 eV. The atoms then move, by 5.5 amu^½ Å in mass-weighted distance, and give 1.69 eV to phonons, so the emission peaks at 1.93 eV. Of that relaxation, 0.31 eV is the correction for the cell's size, mostly for the ions' polarisation beyond it. The motion and its forces are only those within the cell. By the forces that set off that motion, the phonons' mean energy is 54 meV, and so the Huang–Rhys factor is 31. That makes the band 0.71 eV wide at half its height in the cold, and 0.81 eV at 300 K. The two states' parabolas cross 0.55 eV up, which is the classical barrier to capture without light. Any error in HSE06's gap passes into these energies. Stiff modes rule the phonons' mean energy, so the Huang–Rhys factor is a lower bound. The electron is taken from its band's edge, though by this method it first traps itself in this crystal, by 0.67 eV, which would lower the zero-phonon line by as much. In our tests in GaN, this method's emission peaks were 0.15 to 0.9 eV too low.", "By this method a hole also traps itself in the perfect crystal, by 0.71 eV, so no more than the rest of its depth binds it to the defect.", "O₂ is taken as no richer than at 1000 K and 1 bar, and all else is at 0 K. With the Fermi level less than 1.69 eV below the conduction-band bottom its energy is below zero, so it would form until it had pushed the Fermi level back.", "The charge 0 is stable by only 0.12 eV, which is within this method's error, so it may not be stable at all. This K has no valence electron left to give once the defect's charge is −1, so at +1 the further holes are on the host's atoms. Only the nearest neighbours are listed, so longer bonds may be left out. In such a compound of W, HSE06's gap may be too wide as well as too narrow, and the levels' depths err with it. The edges' error also passes into the formation energies of charged states, and of those with a shallow or localised carrier.", "With two or more holes, this defect may have a lower structure than the search found, since two O atoms can then bond, and not every pair was tried. So the values that this is likeliest to change aren't given, and the others are for the structures that were found.", "The remaining notes are on the crystal's structure and ground state.", "The crystal lies 8 meV per atom above another structure of this formula, in space group Pnma."]}, "run_times": {"this_property": ["Our DFT code, HSE06 single point with band energies (26 atoms, 16 k-points, bands at 5 k-points): 3.2 min on 16 vCPUs (AMD EPYC).", "Our DFT code, r²SCAN single point with band energies (26 atoms, 48 k-points, bands at 4 k-points): 15 s on 16 vCPUs (AMD EPYC).", "Our DFT code, r²SCAN DFPT Γ-point phonons, permittivity and Born charges with their ground state (26 atoms, 24 k-points, further k-points of its own for the field's response): 88 s on 16 vCPUs (AMD EPYC).", "pydefect, finite-size charge corrections, 20 runs: 2 to 5 s each on 4 vCPUs (AMD EPYC), summing to 71 s.", "Our DFT code, r²SCAN single point, 4 runs (104 atoms, 1 k-point): from 43 s to 58 s (both of those: charged cell) on 4 vCPUs (Intel Xeon), summing to 3.4 min.", "Our DFT code, r²SCAN single point with band energies (26 atoms, 48 k-points, bands at 14 k-points): 53 s on 4 vCPUs (Intel Xeon).", "Its runs, timed or not, include those on the perfect crystal, and any on an element, but not those behind its hull of competing phases."]}}